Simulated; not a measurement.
{"formula": "Na3AlCr2Se6", "space_group": "C2/m", "property": "relaxed structure and formation energy", "method": {"name": "r²SCAN", "program": "dft", "known_error": "On compounds other than oxides and halides in our tests, it missed measured formation enthalpies by 0.06 eV per atom and volumes by 1.6% on average. Its competing phases and elements may have used any of our builds. Put on one zero, their energies agreed within 0.13 meV per atom in nine of ten, but about one magnetic run in fifty ended in another state."}, "notes": ["A learned potential took the relaxation's first steps, and DFT finished it. No distortion of lower symmetry was looked for, except any that an order of spins or orbitals brings, so the crystal may be unstable against one.", "The hull is built from a list of measured and predicted phases of these elements, in the same method. Most of those were relaxed by a learned potential and then loosely by DFT, which in a few left the potential's cell as it was.", "In our tests the cohesive energies of 22 transition metals missed by 0.4 eV per atom on average, and a compound carries its elements' errors in proportion.", "A label such as Na1 counts that element's sites, in the structure's order.", "The formation energy is relative to bcc Na, fcc Al, antiferromagnetic bcc Cr and trigonal Se.", "Our list of phases has no other structure of this formula, so none was compared.", "r²SCAN can choose the wrong magnetic order, or give one to a crystal that really has none."], "caution": "Some of these results are doubtful; see the notes after them.", "values": {"formation_energy_eV_per_atom": -1.132, "energy_above_hull_meV_per_atom": 15, "cohesive_energy_eV_per_atom": 3.54, "band_gap_eV": 1.37, "gap_is_direct": false, "least_direct_gap_eV": 1.53, "density_g_per_cm3": 4.49, "volume_Å3_per_atom": 20.78, "magnetic_order": "ferromagnetic", "kind_of_order_is_decided_in_this_method": false, "net_moment_μB_per_formula_unit": 6.0, "dimensions_of_bonding": 3, "is_polar": false, "nearest_neighbours_Å": {"Al–Se": 2.57, "Cr–Se": 2.57, "Na–Se": 2.96}, "neighbours": {"Na1": "6 Se (2 at 2.96 and 4 at 2.97 Å) [NaSe₆ octahedron, angles 79 to 101°]", "Na2": "6 Se (4 at 2.96 and 2 at 2.97 Å) [NaSe₆ octahedron, angles 79 to 102°]", "Al": "6 Se at 2.57 Å [AlSe₆ octahedron, angles 86 to 94°]", "Cr": "6 Se at 2.57 Å [CrSe₆ octahedron, angles 86 to 94°]", "Se1": "2 Cr at 2.57 Å, 1 Al at 2.57 Å and 3 Na (1 at 2.96 and 2 at 2.97 Å)", "Se2": "2 Cr at 2.57 Å, 1 Al at 2.57 Å and 3 Na (2 at 2.96 and 1 at 2.97 Å)"}, "shortest_distances_of_other_pairs_Å": {"Na–Na": 3.74, "Cr–Cr": 3.75, "Al–Cr": 3.75}, "lowest_mixture_of_other_formulas": [{"formula": "NaCrSe2", "space_group": "R-3m", "share_of_atoms": 0.667, "formation_energy_eV_per_atom": -1.105, "structure_is_from": "the Materials Project"}, {"formula": "NaAlSe2", "space_group": "I-42d", "share_of_atoms": 0.333, "formation_energy_eV_per_atom": -1.23, "structure_is_from": "our own calculations"}], "energy_above_that_mixture_meV_per_atom": 15}, "structure": {"cell": {"a": 6.504, "b": 11.264, "c": 7.142, "beta": 107.65}, "sites": [["Na", "2a", 0, 0, 0], ["Na", "4g", 0, 0.3323, 0], ["Al", "2d", 0, 0.5, 0.5], ["Cr", "4h", 0, 0.1666, 0.5], ["Se", "4i", 0.2343, 0, 0.7033], ["Se", "8j", 0.2343, 0.3332, 0.7029]], "relaxed_in": "r²SCAN", "before_relaxation": {"source": "a calculated one from the Alexandria database", "space_group": "C2/m", "cell": {"a": 6.539, "b": 11.316, "c": 7.227, "beta": 107.53}, "sites": [["Na", "2a", 0, 0, 0], ["Na", "4g", 0, 0.3325, 0], ["Al", "2d", 0, 0.5, 0.5], ["Cr", "4h", 0, 0.1666, 0.5], ["Se", "4i", 0.2324, 0, 0.7007], ["Se", "8j", 0.2341, 0.3327, 0.7003]]}}, "notes_on_the_results": {"notes": ["Through its 6 Se, each Na shares edges with 6 Na, 2 Al and 4 Cr, and corners with 2 Al and 4 Cr. Through its 6 Se, Al shares edges with 6 Na and 6 Cr, and corners with 6 Na. Through its 6 Se, Cr shares edges with 6 Na, 3 Al and 3 Cr, and corners with 6 Na.", "The magnetic order is undecided, since the lowest states are too close to rank with confidence.", "The gap depends on the order: in r²SCAN and on the same k-points, another state, with opposed spins and no net moment, has a gap that is 0.11 eV wider.", "The band gap is indirect, from Γ to a point near k = (0.19, 0.5, 0.15). Both edges of the gap belong to the majority spin. The least direct gap within one spin lies at Γ. Here k is in the reciprocal axes of the conventional cell.", "Without a U, the gap in r²SCAN of a compound with moments on an open d shell can be several times too narrow."]}, "run_times": {"relaxation_and_ground_state": ["The learned potential PET-OMat, first guess at the structure, which DFT may not use (12 atoms): 9 s on 4 vCPUs (AMD EPYC).", "r²SCAN single point, 15 runs: from 11 s (12 atoms, 24 k-points, spin-polarised, light settings) to 28 s (12 atoms, 36 k-points, spin-polarised) on 4 vCPUs (Intel Xeon), summing to 4.7 min.", "r²SCAN single point, 8 runs (spin-polarised): from 9 s (24 atoms, 18 k-points, light settings) to 33 s (24 atoms, 96 k-points) on 16 vCPUs (Intel Xeon), summing to 2.3 min.", "r²SCAN relaxation (12 atoms, 36 k-points, spin-polarised, 5 steps): 9 s on 16 vCPUs (Intel Xeon).", "r²SCAN single point with band energies, 3 runs (12 atoms, 192 k-points, spin-polarised): from 28 s (bands at 37 k-points) to 41 s (bands at 66 k-points) on 16 vCPUs (Intel Xeon), summing to 99 s.", "Together these used 85 vCPU-minutes."]}}